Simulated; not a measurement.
{"formula": "HfPd6Cu5", "space_group": "Cmmm", "property": "orbital make-up of the electronic states", "method": {"name": "r²SCAN, with Löwdin's projections of the states", "program": "our DFT code", "known_error": "In our tests on 61 crystals, our DFT code and VASP agreed within 0.05 eV on a centre and 1 point on a share nine times in ten, but another choice of orbitals often changes a share by 10 to 60% of itself, and typically moves a centre by 0.1 eV, or by 0.3 for an early metal's d and 0.7 for a metal's p."}, "notes": ["Our DFT code projects the states on free atoms' orbitals, made orthogonal by Löwdin's method, and our own script averages over energy, so counts and shares are approximate.", "A shell's centre is the mean energy of the middle 80% of its filled states, over all its element's atoms, and its marks are the means around their 10% and 90% points. Its count includes its share of the bonds, so a formally empty shell has one too.", "Energies are from the Fermi level, and states are counted down to −12 eV, or −17 for Hf 5d. A shell may have gaps between its marks, so its centre is a mean and needn't be a level. Weight in a distant band can pull a mark far out, and the centre too.", "Densities of states are of both spins, and are converged to about 5%, except beside narrow peaks and in dips. Those at the Fermi level are averaged over about 0.1 eV, so beside a steep edge they take in its tail.", "These states are calculated without spin–orbit coupling, which would split Hf 5d."], "caution": "Some of these results are doubtful; see the notes after them.", "structure": {"cell": {"a": 4.036, "b": 12.025, "c": 6.884}, "sites": [["Hf", "2a", 0, 0, 0], ["Pd", "4l", 0, 0.5, 0.2568], ["Pd", "8n", 0, 0.1684, 0.2562], ["Cu", "2d", 0, 0, 0.5], ["Cu", "4i", 0, 0.3288, 0], ["Cu", "4j", 0, 0.3357, 0.5]], "relaxed_in": "r²SCAN", "starting_structure": "a calculated one from the Alexandria database"}, "values": {"filled_shells": {"Hf 5d": {"electrons_per_atom": 2.8, "centre_eV": -3.55, "lower_mark_eV": -5.4, "upper_mark_eV": -1.0}, "Pd 4d": {"electrons_per_atom": 9.4, "centre_eV": -3.13, "lower_mark_eV": -4.9, "upper_mark_eV": -1.2}, "Cu 3d": {"electrons_per_atom": 9.8, "centre_eV": -2.37, "lower_mark_eV": -4.1, "upper_mark_eV": -1.2}}, "states_at_the_fermi_level_per_eV_per_atom": 0.32, "mean_states_per_eV_per_atom_in_ranges_from_the_fermi_level": {"−1.5 to 0 eV": 1.16, "−0.3 to 0 eV": 0.26, "0 to 0.3 eV": 0.28, "0 to 1.5 eV": 0.31}, "shares_at_the_fermi_level_percent": {"Pd 4d": 26, "Cu 3d": 18, "Hf 5d": 11, "the rest": 45}, "states_at_the_fermi_level_per_eV_per_atom_of_its_element": {"Hf 5d": 0.42, "Pd 4d": 0.17, "Cu 3d": 0.14}}, "ground_state": {"method": "r²SCAN", "program": "our DFT code", "energy_above_hull_meV_per_atom": 30, "magnetic_order": "none"}, "notes_on_the_results": {"notes": ["Within 1.5 eV of the Fermi level the density of states, per eV and atom and averaged over about 0.1 eV, is highest (2.58) at the lower end of that range. Within 1.5 eV of the Fermi level it is lowest (0.21) at +0.35 eV.", "The rest of the states lies in shells that aren't named, such as most elements' outer s, or in no orbital, as between the atoms. At the Fermi level it is so large that the named shells are a poor description. Most metals' empty p shells aren't projected on, so their neighbours' counts and shares take in part of that weight."]}, "run_times": {"this_property": ["Our DFT code, r²SCAN single point with density of states (12 atoms, 405 k-points, 2,890-point k-mesh for the density of states): 76 s on 16 vCPUs (Intel Xeon)."]}}